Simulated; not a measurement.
{"film": "amorphous In₂O₃", "defect": "one added H", "method": "Plane-wave PAW DFT in VASP 6.6.1, with the potentials In_d, Ga_d_GW, Zn, O and H, at 450 eV, in a periodic amorphous cell of about 72 metal atoms, made self-consistent at the one k-point (¼, ¼, ¼). Each run begins with a rough one in PBEsol, which in a charged cell gives a BRMIX warning, as it starts from neutral atoms. Every run is a single point at a structure that r²SCAN relaxed in our DFT code, in a cell that a learned potential had quenched. A defect's structure is a minimum from a search about one site. It needn't be the lowest there, nor its charge the stable one. The cell has one defect for about 100 O, and a uniform background cancels any charge. Its O are matched to the perfect film's by the least movement, which also names any vacant site, and a distance from the defect is from the nearest of that site and its H. r²SCAN and LAK are meta-GGAs, and HSE06 is a screened hybrid. A quadrupole coupling, as NMR sees it, is C_Q = eQV_zz/h, where V_zz is the largest principal value in size of the electric field gradient at the nucleus, with the atoms at rest and no spin. η is that tensor's asymmetry, from 0 to 1, and near 1 the sign of C_Q means little. Q is 2.85783 for ²H, −25.58 for ¹⁷O, 772 for ¹¹⁵In, 107 for ⁷¹Ga and 122 for ⁶⁷Zn, in mb (Pyykkö, Mol. Phys. 116, 1328, 2018), the last good to 8%. The cores are frozen, so their polarisation is left out. The atoms described are any H, any hydroxyl's O, the nearest metal to any H on metal and, where electrons are trapped, the nearby metal or pair of metals whose spheres gain most s electrons in r²SCAN. Beside an H, those must also match the metals that hold the electrons in our DFT code. If that leaves no O or no metal, the most changed one is added, which is that within 4 Å whose 1s level the defect moves most, up or down. In, Ga and Zn count as bonded to O within 2.65, 2.35 and 2.5 Å, and to H within 2.45, 2.2 and 2.25, and H to O within 1.3.", "film's_making": "The film is modelled by 7 cubic, periodic and stoichiometric cells of 180 atoms, with no surface and no hydrogen of their own. A learned potential cooled each from a melt, at 30 K/ps from 1,900 to 700 K, at no pressure. Most compositions were cooled more slowly, but those like this one then tend to crystallise. 5 more of this film's cells were dropped for beginning to crystallise. r²SCAN relaxed the cells to zero pressure, though a cube keeps a shear stress of about 1 GPa, and aged them: it put a vacancy (neutral, and +2) or a proton at each O, or a hydride beside each metal atom, relaxed, undid that and relaxed again, and kept any form that was over 0.04 eV lower with no O–O or metal–metal bond. A wider search can still find lower ones. A sputtered or ALD film isn't made so, and its structure may differ.", "known_errors": "Against PySCF's r²SCAN with all electrons in 11 small molecules, the gradients at In, Ga and Zn were on average 10 to 12% too small with the usual potentials, and 2 to 4% with semicore ones, which free the next s and p shells. With either they were about 4% too small at O, and 3% too large at H. In four cells of amorphous InGaZnO₄, semicore potentials raised In's by 10%, Ga's by 9% and Zn's by 4%. No value here is corrected for that. In five defects' cells with the usual potentials, a cutoff of 600 eV or four k-points moved an element's in r²SCAN by under 1% on average. No larger cell was tried, and no second code has repeated a film.", "lab_check": "Against seven measured couplings of Zn, Ga and O in crystalline oxides and hydroxides, r²SCAN's median miss was 20%, which misses our bar of 15%, LAK's 20% and HSE06's 18%. r²SCAN's were 20 to 26% too small at three Ga, 43% at the one Zn, and up to 17% too large at three O. With semicore potentials, which we tried afterwards, its median miss was 18%. We found none at In or H, or in a film.", "series": "Quadrupole couplings: added H atoms in amorphous In₂O₃", "cell": {"name": "cell 1, site 115", "atoms_with_no_defect": "In72 O108", "side_Å": 13.46, "film's_density_g/cm³": 6.77}, "charge": "+1", "hydrogen_is": "a hydroxyl", "atoms_within_4_Å_of_the_defect_or_described_below,_by_their_numbers_in_this_cell,_xyz_in_Å": "H 180: 0.00 0.00 0.00; O 158: 0.20 0.29 0.94; O 141: -0.37 -0.77 -1.40; In 37: -1.41 -2.07 -0.12; In 9: 1.63 -0.67 -1.82; In 41: 1.63 1.93 0.93; O 176: 2.62 0.62 -0.47; O 127: -2.66 -0.46 0.54; In 67: -1.68 1.27 1.82; In 6: 0.83 -1.02 2.57; O 104: -0.45 2.22 -1.83; O 115: -0.30 -2.42 1.62; O 152: -0.20 2.91 1.14; In 45: -0.91 0.55 -3.03; O 121: 2.49 -2.27 -0.77; O 78: -0.54 0.43 3.47; O 172: 1.32 0.88 -3.23; O 84: -2.79 2.40 0.30; O 139: 2.91 -1.37 2.20; O 169: -2.97 0.29 -2.57; In 64: -3.83 0.90 -0.69", "nuclei": [{"nucleus": "²H of atom 180", "is": "a hydroxyl's H", "neighbours_(and_how_many_O_each_metal_has)": "nearest O at 1.001 and 1.64 Å; its O has In at 2.18 Å (5 O), In at 2.19 Å (5 O), In at 2.29 Å (7 O)", "C_Q_MHz": {"r²SCAN": 0.185, "LAK": 0.182, "HSE06": 0.185}, "η": {"r²SCAN": 0.06, "LAK": 0.06, "HSE06": 0.06}}, {"nucleus": "¹⁷O of atom 158", "is": "a hydroxyl's O", "neighbours_(and_how_many_O_each_metal_has)": "In at 2.18 Å (5 O), In at 2.19 Å (5 O), In at 2.29 Å (7 O); H at 1.001 Å", "from_the_defect_Å": 1.0, "in_the_perfect_film": "In at 2.09 Å (5 O), In at 2.12 Å (5 O), In at 2.23 Å (7 O)", "moved_from_there_Å": 0.09, "in_the_perfect_film_in_r²SCAN": {"C_Q_MHz": 2.26, "η": 0.78}, "C_Q_MHz": {"r²SCAN": -4.76, "LAK": -5.02, "HSE06": -4.76}, "η": {"r²SCAN": 0.1, "LAK": 0.12, "HSE06": 0.1}}, {"nucleus": "¹¹⁵In of atom 6", "is": "the most changed metal within 4 Å", "neighbours": "O at 2.04, 2.14, 2.18, 2.19 and 2.20 Å; nearest metal In at 3.23 Å", "from_the_defect_Å": 2.89, "in_the_perfect_film": "O at 2.05, 2.09, 2.16, 2.21 and 2.21 Å; nearest metal In at 3.22 Å", "moved_from_there_Å": 0.13, "in_the_perfect_film_in_r²SCAN": {"C_Q_MHz": 157, "η": 0.99}, "C_Q_MHz": {"r²SCAN": 285, "LAK": 284, "HSE06": 299}, "η": {"r²SCAN": 0.55, "LAK": 0.55, "HSE06": 0.56}}], "other_atoms_within_4_Å": {"columns": "the atom (and its neighbours), its distance from the defect in Å, C_Q in MHz in the perfect film in r²SCAN, the same here in r²SCAN, LAK and HSE06, and η here in r²SCAN", "rows": ["O 141 (In3) 1.64 4.77 3.72 3.36 4.05 0.68", "In 37 (5 O) 2.51 178 172 170 182 0.29", "In 9 (5 O) 2.54 200 -108 -107 -114 0.42", "In 41 (5 O) 2.69 195 128 126 135 0.93", "O 176 (In4) 2.73 -2.78 -2.92 -2.74 -3.07 0.54", "O 127 (In4) 2.75 -2.07 -2.09 -1.96 -2.19 0.73", "In 67 (7 O) 2.79 -144 -143 -143 -151 0.40", "O 104 (In3) 2.91 3.78 3.72 3.36 4.02 0.11", "O 115 (In3) 2.93 4.96 4.99 4.60 5.27 0.43", "O 152 (In4) 3.13 -1.76 1.90 1.73 2.07 0.93", "In 45 (6 O) 3.21 -78 -118 -118 -124 0.91", "O 121 (In4) 3.46 -2.98 -3.31 -3.13 -3.48 0.79", "O 78 (In4) 3.53 -1.75 1.78 1.72 1.77 0.40", "O 172 (In4) 3.60 2.02 2.01 1.81 2.14 0.35", "O 84 (In4) 3.69 1.29 1.40 1.27 1.51 0.63", "O 139 (In4) 3.89 -1.04 -1.57 -1.51 -1.63 0.12", "O 169 (In4) 3.93 1.99 1.75 1.67 1.83 0.59", "In 64 (5 O) 3.99 114 -107 -105 -115 0.54"]}, "run_times": ["r²SCAN ground state, with core levels and field gradients, in VASP, 2 runs (180 to 181 atoms): 620 to 704 s each on 16 vCPUs (AMD EPYC, Intel Xeon).", "LAK ground state, with core levels and field gradients, in VASP (181 atoms): 1,010 s on 16 vCPUs (AMD EPYC).", "HSE06 ground state, with core levels and field gradients, in VASP (181 atoms): 3,163 s on 16 vCPUs (AMD EPYC)."]}